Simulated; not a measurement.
{"formula": "La3InO6", "space_group": "Cmc2_1", "property": "point defect", "of": {"defect": "La vacancy", "site": ["La", "8b", 0.1958, 0.3934, 0.0432]}, "method": {"name": "r²SCAN supercell at one k-point, searched from several starting structures in PBEsol, corrected for its size, and set against HSE06's band edges", "program": "VASP 6.6.1, with our DFT code for the band edges and the permittivity, and pydefect 0.10.1 for the correction", "known_error": "This sort of defect wasn't checked systematically, but donors' levels deeper than 0.1 eV were 0.4 eV from measured ones on average, and anion vacancies' 0.6 eV; formation energies were 0.5 eV off for Schottky and Frenkel pairs, nearly all in halides, and a like calculation of neutral oxygen vacancies was 0.8 eV off."}, "notes": ["Only the nearest neighbours are listed, so longer bonds may be left out.", "The remaining notes are on the crystal's structure and ground state.", "The gap in r²SCAN is typically 20 to 30% too narrow, by our tests."], "caution": "Some of these results are doubtful; see the notes after them.", "structure": {"cell": {"a": 9.466, "b": 11.902, "c": 5.842}, "sites": [["La", "4a", 0, 0.1034, 0], ["La", "8b", 0.1958, 0.3934, 0.0432], ["In", "4a", 0, 0.314, 0.5678], ["O", "4a", 0, 0.2823, 0.2256], ["O", "4a", 0, 0.4681, 0.734], ["O", "8b", 0.1594, 0.0135, 0.2732], ["O", "8b", 0.1595, 0.2365, 0.7569]], "relaxed_in": "r²SCAN", "starting_structure": "a calculated one from the Alexandria database"}, "values": {"stable_charges": null, "transition_levels": null, "formation_energy_with_fermi_level_at_valence_band_top_eV": null, "formation_energy_with_fermi_level_in_mid_gap_eV": null}, "ground_state": {"method": "r²SCAN", "program": "our DFT code", "energy_above_hull_meV_per_atom": 29, "magnetic_order": "none"}, "notes_on_the_results": {"notes": ["Charges from +3 to −3 were calculated, in a supercell of 60 atoms whose images lie 9.6 Å apart. There, at one mean-value k-point, away from Γ, VASP relaxed 68 defect structures with PBEsol, and then, with r²SCAN, the best at each charge that the defect held. A relaxation stops, often at its first step in the second functional, once it is predicted to gain under 4 meV more in the first or 8 meV in the second, and that gain is counted. One that runs out of steps may have up to 50 meV left. The size correction (after Kumagai and Oba) uses a static permittivity of 17.3 to 18.4 by axis. Of two sites it is on the one that is lowest at a charge of −3, by 0.56 eV in PBEsol. Its other charges were started only there, and on another site its levels may differ.", "The band edges are HSE06's, by our DFT code, 4.3 eV apart. Aligned by the mean electrostatic potential, HSE06's valence-band top lies 0.68 eV below r²SCAN's, and its conduction-band bottom 0.30 eV above r²SCAN's, whose gap is 3.30 eV with the supercell's settings. Unless it is said below, a deep level stays put while those edges move, so its depth changes by that edge's shift.", "The defect's levels aren't settled, since at a charge of +2 a run didn't finish or didn't settle.", "The study goes on without counting those runs of the defect, so none of the numbers below is settled. As the Fermi level rises through the gap, the defect's charge goes from +3 to +2, then +1, then 0, then −3. (+3/+2) lies 0.25 eV above the valence-band top and 4.03 eV below the conduction-band bottom. (+2/+1) lies 0.80 eV above the valence-band top and 3.48 eV below the conduction-band bottom. (+1/0) lies 1.15 eV above the valence-band top and 3.13 eV below the conduction-band bottom. (0/−3) lies 1.61 eV above the valence-band top and 2.67 eV below the conduction-band bottom. It takes more than one electron at once (negative U), and there the charge −1 lies 0.19 eV higher and −2 lies 0.08 eV higher with its hole self-trapped (and its self-interaction taken out).", "At a charge of −3, its 7 nearest O (at first 2.37 to 2.74 Å away) move about 0.3 Å outwards. At a charge of 0, with one unpaired electron and 90% of the atoms' spin on two O, one O atom nearby moves 1.3 Å, and then has 1 O at 1.34 Å. At a charge of +1, one O atom nearby moves 2.4 Å, into the empty site, and then has 2 O at 1.48 Å. At a charge of +2, with one unpaired electron and 85% of the atoms' spin on three O, one O atom nearby moves 2.6 Å, into the empty site, and then has 2 O at 1.37 Å. At a charge of +3, one O atom nearby moves 2.2 Å, into the empty site, and then has 2 O at 1.47 Å, while one other O atom moves 1.5 Å, and 5 atoms have between them formed 3 O–O bonds of 1.47 to 1.50 Å.", "Formation energy, not settled: 3.53 eV with the Fermi level in mid-gap (2.93 eV at the valence-band top and −2.89 eV at the conduction-band bottom), under the conditions of growth that favour the defect most, with a chemical potential, counted from the element at 0 K, of −7.56 eV for La, in equilibrium with O₂ gas at 1000 K and 1 bar and solid La₂O₃ from the Materials Project. Under the conditions that favour it least, it costs 3.13 eV more. Where the energy is below zero, the defect would form until it had moved the Fermi level. These energies put the crystal 29 meV per atom above its competing phases of other formulas, which is within the functional's error, so it is taken as level with them, which narrows the chemical potentials' range or fixes them.", "At a charge of 0 the defect can capture an electron from the conduction-band bottom, which frees 2.48 eV. Its luminescence isn't settled, since its levels aren't, so these numbers are only for information. The atoms then rearrange, by 13.3 amu^½ Å in mass-weighted distance, and give 1.18 eV to phonons, so the emission peaks at 1.30 eV. Of that relaxation, 0.36 eV is the correction for the cell's size, mostly for the ions' polarisation beyond it. The motion and its forces are only those within the cell. An atom moves by 1.5 Å or more, so that distance is too long if a like site lies nearer. By the forces that set off that motion, the phonons' mean energy is 89 meV, and so the Huang–Rhys factor is 13. That makes the band 0.77 eV wide at half its height in the cold, and 0.79 eV at 300 K. The two states' parabolas cross 0.36 eV up, which is the classical barrier to capture without light. Any error in HSE06's gap passes into these energies. This capture is at the level (0/−1), 1.79 eV above the valence-band top and 2.48 eV below the conduction-band bottom. That isn't among the levels above, since the state at a charge of −1 misses being stable by 0.19 eV where it comes nearest. In that state, one O atom nearby moves 1.9 Å, and then has 1 O at 1.52 Å.", "At a charge of +2 at least one starting structure didn't settle, or rearranged the whole cell, and is left out. At a charge of −1 or above, the vacancy's holes can bond the anions around it in many ways. So further starting structures brought those anions together, or moved one towards the empty site. The most promising new structures, if any, were also relaxed in r²SCAN, and count where it finds them clearly lower. A still lower one isn't ruled out. That near the valence-band top, and at so high a charge, (+3/+2) may not lie in the gap at all, given the error of the correction for the cell's size."]}, "run_times": {"this_property": ["Our DFT code, r²SCAN single point (20 atoms, 32 k-points): 20 s on 4 vCPUs (Intel Xeon Platinum 8488C).", "Our DFT code, HSE06 single point with band energies (20 atoms, 16 k-points, bands at 2 k-points): 47 s on 16 vCPUs (AMD EPYC 9R45).", "Our DFT code, r²SCAN single point with band energies (20 atoms, 54 k-points, bands at 4 k-points): 64 s on 4 vCPUs (AMD EPYC 7R43).", "Our DFT code, r²SCAN DFPT Γ-point phonons, permittivity and Born charges with their ground state (20 atoms, 32 k-points, further k-points of its own for the field's response): 1.7 min on 16 vCPUs (AMD EPYC).", "pydefect, finite-size charge corrections, 85 runs: 2 to 7 s each on 4 vCPUs, summing to 3.7 min.", "Its runs, timed or not, include those on the perfect crystal, and any on an element, but not those behind its hull of competing phases."]}}